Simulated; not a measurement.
{"formula": "Zn3FeCr8S16", "space_group": "R3m", "property": "refractive index and optical absorption", "method": {"name": "r²SCAN by independent particles, moved to HSE06's gap, without excitons, local fields, phonons or spin–orbit coupling", "program": "dft", "known_error": "We have no test on magnets, and in our tests on 54 other crystals with direct gaps over 1.2 eV, it missed the refractive index measured below the gap by 3% on average."}, "notes": ["HSE06 can open a false gap in a magnetic chalcogenide, pnictide or intermetallic compound of V, Cr, Fe, Co or Ni that is really a metal, or make a real gap far too wide: in one of our tests three times the measured one.", "The onsets share the error of HSE06's gap. In our tests on 44 magnetic insulators of 3d metals, HSE06 missed the measured gap, mostly an edge of absorption, by 0.7 eV on average, and was usually too wide.", "Coordinates of k are in the reciprocal axes of the conventional cell.", "The remaining notes are on the crystal's structure and ground state.", "r²SCAN's large moments can open a gap in a chalcogenide or pnictide of Fe, Co or Ni that is really a metal, as FeSe is, though a real gap may also be over twice as wide.", "r²SCAN can choose the wrong magnetic order, or give one to a crystal that really has none."], "caution": "Some of these results are doubtful; see the notes after them.", "values": {"refractive_index_at_long_wavelengths": 2.72, "electronic_permittivity": 7.4, "refractive_index_at_589_nm": 3.27, "refractive_index_at_589_nm_by_polarisation": {"across c": 3.31, "along c": 3.18}, "birefringence_at_long_wavelengths": 0.055, "birefringence_at_589_nm": 0.46, "abbe_number": null, "onset_of_direct_absorption_at_1_per_μm_eV": 2.05, "onset_above_band_gap_eV": 0.13, "onset_of_direct_absorption_at_10_per_μm_eV": 2.19, "direct_absorption_at_589_nm_per_μm": 4.7, "efficiency_of_an_ideal_solar_cell_0.5_μm_thick_by_direct_absorption_percent": 19.3}, "structure": {"cell": {"a": 7.061, "c": 34.628}, "sites": [["Zn", "3a", 0, 0, 0], ["Zn", "3a", 0, 0, 0.1253], ["Zn", "3a", 0, 0, 0.5002], ["Fe", "3a", 0, 0, 0.6249], ["Cr", "3a", 0, 0, 0.3125], ["Cr", "3a", 0, 0, 0.8125], ["Cr", "9b", 0.167, 0.833, 0.3959], ["Cr", "9b", 0.167, 0.833, 0.8961], ["S", "3a", 0, 0, 0.1924], ["S", "3a", 0, 0, 0.4331], ["S", "3a", 0, 0, 0.6915], ["S", "3a", 0, 0, 0.9328], ["S", "9b", 0.1544, 0.8456, 0.7693], ["S", "9b", 0.1547, 0.8453, 0.2695], ["S", "9b", 0.1791, 0.8209, 0.0224], ["S", "9b", 0.1796, 0.8204, 0.5226]], "relaxed_in": "r²SCAN", "starting_structure": "a calculated one from the Materials Project"}, "ground_state": {"method": "r²SCAN", "program": "dft", "energy_above_hull_meV_per_atom": 0, "magnetic_order": "ferrimagnetic"}, "notes_on_the_results": {"notes": ["Every transition is moved up by 1.45 eV, which makes the least direct gap 2.00 eV, as in HSE06. The band gap in HSE06 is 1.92 eV, and without phonons nothing is absorbed between the two. The calculated cell is nearly 2 copies of a smaller one, whose bands it folds together, so the least direct gap here may be an indirect gap of that smaller cell.", "The transition across r²SCAN's least direct gap, at a point near k = (0.24, 0.24, 0) in this cell's folded zone, is forbidden or nearly so: its Kane energy 2|p|²/m is under 0.01 eV. The first transition at that point whose mean Kane energy is 1 eV or more lies 2.73 eV higher.", "Some polarisation reaches 1 per μm at 2.04 eV, and at 2.13 eV all of them do, a spread of 0.09 eV.", "Up to 9 eV, the mean ε₂, smoothed by 0.1 eV, has peaks of 2.2 at 2.2 eV and 9.5 at 6.0 eV.", "Light of 589 nm lies above the direct gap, so the index there is the real part of a complex one, which we haven't tested and which can change fast with the wavelength. The mean index doesn't rise from 656 nm to 486, where it is 2.98 and 2.87, so it has no Abbe number.", "Sunlight (AM1.5G) offers 16.5 mA/cm² above the band gap of 1.92 eV, of which a film 500 nm thick on a mirror, with no reflection at its front, absorbs 13.0 by direct transitions. With only the radiative loss of a perfect absorber with that gap, a film's efficiency would be 19.3%. That is as uncertain as the absorption near the edge.", "The shift exceeds the gap that it corrects, so the strength of the absorption near the edge is uncertain. Where that absorption is strong, the index is uncertain too, even at long wavelengths. In a magnet one shift for all transitions is crude, and those within an ion's own shell, which colour many such crystals, are missing. Its magnetic order, with its orbitals, has less symmetry than the given structure, and so adds to any difference between polarisations. Domains, or warmth, would average that part out.", "The order of its spins splits polarisations that the given structure makes alike, so the spread of the onsets is unsure, and the birefringence may owe something to that order.", "The remaining notes are on the crystal's structure and ground state.", "In its magnetic order, a distortion strains the crystal by up to 0.3% and shifts atoms by up to 0.02 Å, which is averaged out in the structure that is given."]}, "run_times": {"this_property": ["HSE06 single point with band energies (28 atoms, 18 k-points, bands at 6 k-points, spin-polarised): 4.0 min on 16 vCPUs (AMD EPYC).", "r²SCAN single point with independent-particle optics (28 atoms, 196 k-points, 281 bands, k·p interpolation between the k-points, spin-polarised): 6.5 min on 16 vCPUs (AMD EPYC).", "r²SCAN single point with independent-particle optics (28 atoms, 196 k-points, 1 k-point for the optics, 83 empty bands, spin-polarised): 4.9 min on 16 vCPUs (AMD EPYC).", "Together these used 4.1 vCPU-hours."]}}